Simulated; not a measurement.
{"formula": "Zr6RhBi2", "space_group": "P-62m", "property": "surface energy and work function", "of": {"face": "(0 0 0 1)", "terminations": ["Zr3Rh, with Zr3Bi2 at 1.84 Å beneath it as cut", "Zr3Bi2, with Zr3Rh at 1.84 Å beneath it as cut"]}, "method": {"name": "r²SCAN on a slab", "program": "dft", "known_error": "In our r²SCAN tests, work functions were 0.2 eV too low on average and up to 0.7 (37 faces of 16 crystals), and five elements' mean surface energies within 21% of measurement; compounds' are untested."}, "notes": ["The surface stress is rough: in our test on one face of a metal, it went from 0.8 to 1.9 N/m with the mesh and the thickness.", "The cut breaks 27.2 Zr–Zr (3.34 to 3.68 Å), 10.9 Zr–Bi (3.06 Å) and 5.4 Zr–Rh (2.68 Å) bonds per nm², for the two new faces together.", "The slab's two sides differ, so its energy and stress are their means, and any pair of numbers is in the order of the terminations.", "The slab is bare and stoichiometric. A learned potential (PET-OMat) chose its cut and starting positions, from which r²SCAN relaxed it, with its middle held. A reconstruction may have been missed, and no other thickness was tried.", "The values leave out spin–orbit coupling."], "values": {"mean_surface_energy_J_per_m2": 1.6, "work_function_eV": [3.42, 3.75], "mean_tensile_surface_stress_averaged_over_directions_N_per_m": 0.8, "outer_atoms_move_out_from_slab_middle_A": [{"Zr": -0.21, "Rh": -0.33}, {"Zr": -0.27, "Bi": 0.28}]}, "structure": {"cell": {"a": 7.979, "c": 3.684}, "sites": [["Zr", "3f", 0.3995, 0, 0], ["Zr", "3g", 0.7561, 0, 0.5], ["Rh", "1a", 0, 0, 0], ["Bi", "2d", "1/3", "2/3", 0.5]], "relaxed_in": "r²SCAN", "starting_structure": "a calculated one from the Open Quantum Materials Database", "slab": {"atoms": 27, "thickness_A": 11.1, "surface_cell": {"a": 7.98, "b": 7.98, "gamma": 120.0}}}, "ground_state": {"method": "r²SCAN", "program": "dft", "energy_above_hull_meV_per_atom": 0, "magnetic_order": "none"}, "run_times": {"this_property": ["The learned potential PET-OMat, first guess at the structure, which DFT may not use (9 atoms): 12 s on 4 vCPUs (AMD EPYC).", "The learned potential PET-OMat, screening and relaxations of candidate slabs, 3 runs (at most 112 atoms): from 30 s (1 face) to 2.3 min (9 faces) on 16 vCPUs, summing to 3.4 min.", "r²SCAN relaxation in a fixed cell, 3 runs (cell with vacuum): from 19 s (27 atoms, 25 k-points, 5 steps) to 68 s (27 atoms, 30 k-points, 6 steps) on 16 vCPUs, summing to 1.9 min.", "r²SCAN single point, 3 runs (cell with vacuum): from 22 s (18 atoms, 105 k-points) to 38 s (27 atoms, 49 k-points) on 16 vCPUs, summing to 93 s.", "r²SCAN single point, 3 runs (9 atoms): from 66 s (882 k-points) to 3.4 min (1,050 k-points) on 4 vCPUs (Intel Xeon), summing to 7.8 min.", "Together these used 2.4 vCPU-hours.", "These runs were for 3 cuts of its faces together."]}}